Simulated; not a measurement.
{"property": "migration barrier of a dopant or an impurity", "host": "BeO", "host_structure": "wurtzite", "guest": "P", "defect": "interstitial P", "charge": 5, "unpaired_electrons": 0, "choice_of_charge": "A rough first look in r²SCAN tried the charges +5, +3, +1 and −1. This one was taken as the lowest of those over part of the gap. It needn't be the stable one at a given Fermi level.", "definition": "The highest point of the lowest path that was found on which the guest can travel without end in at least one direction, counted from the defect's lowest form (a form is a relaxed local minimum), at a fixed charge and spin. As for diffusion in equilibrium, the path needn't pass through that form, though a guest that starts there has to get out of it first. The guest may take a host atom's site while that atom stays beside it (within 3.3 Å for the lowest form, unless the path has a lower one, and about 4.6 Å on the way, or 0.3 Å more in the larger cell). It leaves out the energy to form the defect, and any trapping at others.", "method": "Plane-wave PAW DFT in our DFT code, on the host's r²SCAN lattice, with the supercell fixed and all atoms free. Forms were relaxed from many starts and joined by climbing-image elastic bands, in r²SCAN at 420 eV, in 144 sites with one mean-value k-point. The search then went on from its low forms and hops in 432 sites with the Γ point. In all it took 176 relaxations and 148 bands in r²SCAN. r²SCAN's barrier is from single points on the deciding structures, at 520 eV with one mean-value k-point. HSE06's adds to each of those the change from r²SCAN to HSE06 in the 144-site cell, where both relaxed the forms and the bands. HSE06 had no search of its own. The barrier has no spin polarisation. Single points at 420 eV, with the searches' k-points, then tested the lowest form and the highest saddle against r²SCAN's triplet and, if that lay under 2.5 eV above, against a start with opposite spins. Warnings about magnetism can come from those. A charged cell has a uniform background, and no correction, which would nearly cancel in a barrier. There is no zero-point, thermal, spin–orbit or added dispersion term.", "known_errors": "Against measured barriers of interstitials, r²SCAN missed 13 in covalent semiconductors, mostly silicon, by 0.11 eV on average (at worst 0.75 too low); 5 of H, Li and He in TiO₂, SnO₂ and In₂O₃ by 0.42 eV on average (at worst 1.15 too low); and 10 loosely measured ones, most in nitrides, by 0.43 eV on average (at worst 1.15 too low). HSE06 did about as well. None was of a halogen or in HfO₂, ZrO₂ or Al₂O₃, and a measured barrier can include trapping or be along a harder direction. The search can miss a lower form or path. A second one, with other random starts and twice the effort, moved 3 of 97 barriers by over 0.1 eV. VASP, on the same structures, came within 0.02 eV of 18 r²SCAN barriers of closed-shell defects in hosts with a gap, on average, and 0.11 at worst.", "doubts": ["Some of these results are doubtful; see the notes after them."], "migration_barrier_eV": {"r2SCAN": 3.33, "HSE06": 3.23}, "r2SCAN_barrier_is_for_travel": "within the (0 0 1) plane", "directions": {"about": "These are r²SCAN's as relaxed, and those by extent count from form A. Directions and planes are in the conventional cell, and stand for their equivalents, which together may span more dimensions than one path does. All but the lowest had a lighter search, and so are upper bounds.", "r2SCAN_barriers_by_extent_of_travel_eV": {"within the (0 0 1) plane": 3.33, "in all three dimensions": 3.78}, "if_it_never_rests_on_a_host_site": {"r2SCAN_barrier_eV": 1.93, "from_a_form_whose_r2SCAN_energy_is_eV": 1.4, "which_is": "P 0.9 Å from a site of Be, with a displaced Be atom 2.5 Å from it. Nearest to the guest are 4 O at 1.51 to 1.59 Å."}}, "path": {"about": "Structures and energies here are r²SCAN's as relaxed, before the final single points, and energies count from form A. A letter stands for all of a form's copies by symmetry, and a hop may be taken either way. Up to five of the lowest forms are listed, with those on the path. Other atoms than those named may lie well off their sites.", "forms": {"A": {"r2SCAN_energy_eV": 0.0, "is": "P on a site of Be, with a displaced Be atom 3.8 Å from it. Nearest to the guest are 4 O at 1.53 to 1.56 Å."}, "B": {"r2SCAN_energy_eV": 0.16, "is": "P on a site of Be, with a displaced Be atom 3.9 Å from it. Nearest to the guest are 4 O at 1.53 to 1.56 Å."}, "C": {"r2SCAN_energy_eV": 0.39, "is": "P on a site of Be, with a displaced Be atom 3.1 Å from it. Nearest to the guest are 4 O at 1.54 to 1.55 Å."}, "D": {"r2SCAN_energy_eV": 0.49, "is": "P on a site of Be, with a displaced Be atom 3.8 Å from it. Nearest to the guest are 4 O at 1.54 to 1.57 Å."}, "E": {"r2SCAN_energy_eV": 0.87, "is": "P on a site of Be, with a displaced Be atom 2.4 Å from it. Nearest to the guest are 4 O at 1.53 to 1.56 Å."}, "F": {"r2SCAN_energy_eV": 1.01, "is": "P on a site of Be, with a displaced Be atom 3.6 Å from it. Nearest to the guest are 4 O at 1.52 to 1.56 Å."}, "G": {"r2SCAN_energy_eV": 1.21, "is": "P on a site of Be, with a displaced Be atom 3.7 Å from it. Nearest to the guest are 4 O at 1.52 to 1.56 Å."}, "H": {"r2SCAN_energy_eV": 1.25, "is": "P on a site of Be, with a displaced Be atom 3.0 Å from it. Nearest to the guest are 4 O at 1.53 to 1.56 Å."}, "I": {"r2SCAN_energy_eV": 1.29, "is": "P on a site of Be, with a displaced Be atom 3.0 Å from it. Nearest to the guest are 4 O at 1.53 to 1.56 Å."}, "J": {"r2SCAN_energy_eV": 1.32, "is": "P 0.8 Å from a site of Be, with a displaced Be atom 4.2 Å from it. Nearest to the guest are 4 O at 1.51 to 1.61 Å."}, "K": {"r2SCAN_energy_eV": 1.4, "is": "P 0.9 Å from a site of Be, with a displaced Be atom 2.5 Å from it. Nearest to the guest are 4 O at 1.51 to 1.59 Å."}, "L": {"r2SCAN_energy_eV": 1.98, "is": "P between the sites. Nearest to the guest are 6 O at 1.68 to 1.75 Å."}, "M": {"r2SCAN_energy_eV": 2.94, "is": "P between the sites. Nearest to the guest are 4 O at 1.50 to 1.59 Å."}}, "hops": [{"hop": 1, "between": ["C", "A"], "largest_moves": "Be by 0.9 Å and Be by 0.8 Å", "r2SCAN_energies_along_it_eV": [0.39, 0.43, 0.37, 0.19, 0.0]}, {"hop": 2, "between": ["A", "B"], "largest_moves": "Be by 1.6 Å and Be by 1.3 Å", "r2SCAN_energies_along_it_eV": [0.0, 0.23, 0.42, 0.28, 0.23, 0.16]}, {"hop": 3, "between": ["B", "I"], "largest_moves": "Be by 1.6 Å", "r2SCAN_energies_along_it_eV": [0.16, 0.23, 0.38, 0.77, 1.2, 1.42, 1.25, 1.29]}, {"hop": 4, "between": ["H", "I"], "largest_moves": "Be by 0.5 Å and Be by 0.4 Å", "r2SCAN_energies_along_it_eV": [1.25, 1.26, 1.28, 1.29, 1.29]}, {"hop": 5, "between": ["G", "H"], "largest_moves": "Be by 0.9 Å", "r2SCAN_energies_along_it_eV": [1.21, 1.26, 1.32, 1.29, 1.25]}, {"hop": 6, "between": ["F", "G"], "largest_moves": "Be by 0.8 Å", "r2SCAN_energies_along_it_eV": [1.01, 1.07, 1.27, 1.21, 1.22, 1.21]}, {"hop": 7, "between": ["D", "F"], "largest_moves": "Be by 0.9 Å, Be by 0.8 Å and Be by 0.8 Å", "r2SCAN_energies_along_it_eV": [0.49, 0.82, 1.11, 1.04, 1.03, 1.01]}, {"hop": 8, "between": ["D", "J"], "largest_moves": "P by 0.8 Å and Be by 0.7 Å", "r2SCAN_energies_along_it_eV": [0.49, 1.18, 1.53, 1.41, 1.44, 1.32]}, {"hop": 9, "between": ["J", "K"], "largest_moves": "Be by 1.5 Å and Be by 1.4 Å", "r2SCAN_energies_along_it_eV": [1.32, 1.44, 1.65, 1.91, 1.79, 1.51, 1.4]}, {"hop": 10, "between": ["K", "M"], "largest_moves": "P by 1.0 Å, Be by 0.9 Å and Be by 0.8 Å", "r2SCAN_energies_along_it_eV": [1.4, 1.64, 2.06, 3.13, 3.33, 2.94], "is_the_highest": true}, {"hop": 11, "between": ["L", "M"], "largest_moves": "Be by 1.0 Å and P by 0.7 Å", "r2SCAN_energies_along_it_eV": [1.98, 2.29, 2.58, 2.79, 3.02, 2.94]}], "a_sequence_of_hops_that_repeats": [1, 2, 3, 4, 5, 6, 7, 8, 9, 10, 11, 11, 10, 9, 8, 7, 6, 5, 4, 3, 2, 1], "at_the_highest_saddle": "Nearest to the guest are 4 O at 1.52 to 1.73 Å and 1 O at 1.98 Å."}, "r2SCAN_as_relaxed_by_sites_in_the_supercell_eV": {"144": 3.41, "432": 3.33, "144, for the larger cell's form and saddle": 3.41}, "structures": {"about": "The cells are the host's r²SCAN ones. The atoms are those within 4.5 Å of the guest, in Å from it, as r²SCAN relaxed them. The saddle needn't lie beside the lowest form.", "space_group": "P6_3mc (186)", "conventional_cell_ang": [[2.69, 0.0, 0.0], [-1.345, 2.33, 0.0], [0.0, 0.0, 4.37]], "supercell_ang": [[0.0, 13.979, 0.0], [-12.106, 6.99, 0.0], [0.0, 0.0, 17.479]], "lowest_form": ["P 0.00 0.00 0.00", "O -1.28 0.73 -0.39", "O 0.00 -1.45 -0.53", "O 1.25 0.73 -0.54", "O 0.04 -0.02 1.56", "Be -1.32 2.43 0.05", "Be -2.80 -0.12 0.16", "O 0.02 0.00 -2.82", "Be 1.49 0.85 2.24", "Be 0.01 -1.71 2.25", "Be 1.36 2.49 0.03", "Be -1.47 -2.43 0.05", "Be -1.47 0.86 2.27", "Be 1.49 -2.42 0.04", "Be 2.85 -0.07 0.03", "Be 0.00 -1.56 -2.40", "Be 1.36 0.79 -2.41", "O 1.35 2.33 1.63", "O -2.69 -1.56 -0.51", "O -0.01 3.11 -0.56", "O -1.34 -2.34 1.65", "O 1.36 -2.34 1.63", "O 2.71 0.00 1.63", "O -1.35 2.34 1.65", "O 2.70 -1.56 -0.55", "O -2.69 -0.02 1.72", "Be -1.35 0.78 -3.02", "O -2.72 0.13 -2.55", "Be -2.71 -1.53 -2.17", "O -1.36 -2.28 -2.74", "O 1.34 -2.32 -2.74", "Be -3.23 1.35 -1.58", "Be 2.71 -1.56 -2.23", "Be 0.01 3.14 2.21", "Be 2.72 -1.57 2.21", "O 2.69 0.00 -2.74", "Be 0.03 3.13 -2.23", "O 1.35 2.33 -2.75", "Be -2.71 -1.59 2.25", "O -1.33 2.37 -2.82", "O -2.69 2.94 -0.65", "O -3.99 0.80 -0.39", "O 1.35 0.78 3.81", "O 0.01 -1.55 3.81", "O -1.34 -3.87 -0.56", "O -1.34 0.78 3.83", "O 2.68 3.10 -0.56", "O 1.35 -3.87 -0.56", "O 4.03 0.77 -0.56", "Be 0.01 0.00 4.38"], "highest_saddle": ["P 0.00 0.00 0.00", "O 0.78 -1.19 0.51", "O -0.75 1.21 0.62", "O -0.38 -0.15 -1.52", "O 1.45 0.93 0.15", "O -1.70 -0.95 0.36", "Be -1.67 0.03 1.66", "Be 2.18 -0.39 1.00", "Be 0.69 2.17 1.02", "Be 0.87 -1.11 -2.19", "Be -2.06 -1.11 -1.26", "Be -0.59 1.41 -2.18", "O -0.63 -0.26 2.73", "Be 2.07 1.27 -1.46", "O 2.17 -0.26 -1.95", "O 0.78 2.13 -1.95", "Be 0.75 -2.77 0.98", "Be -2.13 2.22 0.96", "O 0.76 -2.63 -1.88", "O 2.10 -0.26 2.57", "Be -1.88 -2.66 0.95", "O 0.76 2.07 2.58", "Be 0.77 -1.07 3.15", "O -1.96 2.09 -1.87", "O -0.58 -3.41 0.37", "Be -0.56 1.34 3.23", "O -3.33 1.33 0.36", "O 3.44 -1.02 0.36", "O -1.91 -2.56 -1.80", "Be -0.58 -3.39 -1.29", "O 0.75 3.58 0.36", "Be -3.61 -0.12 0.90", "O -3.26 -0.25 -1.80", "O 0.76 -2.62 2.59", "Be -3.30 1.32 -1.32", "O -1.94 2.07 2.57", "Be 3.48 -1.05 -1.31", "Be 0.76 3.66 -1.31", "O -3.13 -0.22 2.44", "Be -1.90 -1.18 3.29", "Be 2.12 1.29 3.13", "O 2.10 -3.38 0.37", "O 0.76 -1.04 -3.86", "O -0.59 1.30 -3.85", "O -1.92 -2.60 2.58", "O -1.95 3.64 0.36", "Be 2.12 -3.39 -1.29", "Be 2.24 -0.21 -3.59", "Be -0.61 -0.27 -4.22", "Be 0.87 2.16 -3.59", "Be -1.94 3.66 -1.31", "O 3.42 2.05 -1.79", "Be 3.46 -2.62 0.91"]}, "notes_on_the_results": {"doubts": ["In r²SCAN another form that isn't compact lies up to 0.1 eV below the one that the barrier counts from. It isn't the zero here, so the barrier may be too low by that much, or the defect may break up before it travels."]}, "warnings_in_any_run_including_those_set_aside": {"cutoff_below_recommended": "The cutoff of 420 eV is below the recommended 500 eV.", "lost_moment": "An atom or the cell lost its initial magnetic moment.", "changed_spin": "The magnetic moment of an atom or the cell changed by 0.1 Bohr magnetons between two SCF runs.", "neb_end_point": "The last end point is at least 0.849 eV higher than another geometry on the same side of the energy maximum, so the barrier from this end point is underestimated.", "barrier_in_doubt": "The path is highest at an end point, so it has no barrier, to the accuracy of force_tolerance."}, "run_times": ["a first look at one charge, with several r²SCAN relaxations side by side, in our DFT code (145 atoms): 339 s on 16 vCPUs (AMD EPYC).", "a stretch of the search, which is many r²SCAN relaxations and elastic bands, in our DFT code, 5 runs (145 to 433 atoms): 3,290 to 6,295 s each on 16 vCPUs (AMD EPYC).", "r²SCAN single point, in our DFT code, 2 runs (145 atoms): 19 to 22 s each on 16 vCPUs (AMD EPYC).", "r²SCAN single point, at the higher cutoff and on the finer mesh, in our DFT code, 4 runs (433 atoms): 72 to 87 s each on 16 vCPUs (AMD EPYC).", "relaxations in r²SCAN and then in HSE06, in our DFT code, 2 runs (145 atoms): 73 to 85 s each on 16 vCPUs (AMD EPYC).", "elastic bands in r²SCAN and then in HSE06, with their ends' relaxations, in our DFT code, 2 runs (145 atoms): 392 to 485 s each on 16 vCPUs (AMD EPYC).", "HSE06 single point, in our DFT code (145 atoms): 43 s on 16 vCPUs (AMD EPYC).", "r²SCAN single points that test a closed shell against spin-polarised states, in our DFT code, 3 runs (145 to 433 atoms): 48 to 198 s each on 16 vCPUs (AMD EPYC)."]}